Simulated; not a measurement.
{"material": "amorphous In₀.₈Si₀.₂O₁.₆ on GaN", "family": "amorphous insulators on GaN and silicon carbide", "design": {"channel": "GaN", "host": "In", "guest": "Si", "share": 0.2, "nitrogen": 0}, "what": "one cell of amorphous In₀.₈Si₀.₂O₁.₆", "formula": "In36O72Si9", "method": "Quenched from the melt with the learned potential PET-MAD, which also gave the vibrations, and relaxed with its cell in r²SCAN (our DFT code). The gap with vibrations is from one snapshot, so its difference from the gap at rest is noisy. A gap is at Γ. It passes over one filled level for every 20 anions, and up to as many empty ones that are spread over fewer than ten atoms. The optical permittivity is from r²SCAN in VASP.", "check_against_measurements": {"summary": "Barriers for holes were compared with 18 photoemission values from three groups, mostly of simple oxides on GaN. A change of insulator within one group's values was 0.63 eV off, against 1.03 eV for predicting no change, but among the metal oxides alone it was hardly better than predicting no change. Barriers for electrons failed the same check (1.6 eV off, no better than no change), and oxynitrides, the interface's own dipole and the other properties are unchecked.", "properties": {"barrier for holes": {"bar": "missed, with an error in a change of 0.63 eV, where 0.5 was allowed and predicting no change gives 1.03", "least_change_taken_as_resolved": "0.65 eV"}}, "failed": {"barrier for electrons": "an error in a change of 1.63 eV, against a bar of 0.50 and 1.60 for predicting no change"}}, "known_limit": "Against 12 measured cases on GaN and SiC, ten of this method's conduction edges were within about 0.8 eV, as often high as low. MgO's was about 3 eV too low, and that of an oxide of Al and Ti 1.5 eV too high. So a change in the barrier for electrons between insulators was no better than predicting none.", "caveats": ["By our own rule, a cell is partly crystallised if its cations' strongest Bragg peak is over half a perfect crystal's. Glassy ones have 0.15 to 0.4 of it, and some lie between.", "The hybrid's gaps of these glasses can miss those of real films by about 2 eV either way. Silica's is 9.9 eV against a measured 8.9 (Afanas'ev and Stesmans, 2000), and MgO's barriers on GaN are 2.3 eV for holes and 0.1 for electrons, against a measured 1.2 and 2.8 (Supardan and colleagues, 2019)."], "quench_ps": 13.8, "partly_crystallised": false, "density_g_cm3": 5.645, "optical_permittivity_zz": 3.747, "gap_ev": {"r2scan": 1.687, "hse06": 2.653, "dielectric_dependent_pbe0": 3.528, "dielectric_dependent_pbe0_with_vibrations": 3.271}, "cations": {"In": {"anions_around": 5.361, "median_bond_angstrom": 2.159}, "Si": {"anions_around": 4.0, "median_bond_angstrom": 1.624}}, "largest_force_left_ev_angstrom": 0.042, "structure_from_learned_potential": {"lattice_angstrom": [[11.775, 0.0, 0.0], [0.0, 11.775, 0.0], [0.0, 0.0, 11.775]], "sites_fractional": [["O", 0.9471, 0.9478, 0.655], ["O", 0.9612, 0.5047, 0.5934], ["O", 0.5642, 0.2431, 0.685], ["O", 0.5452, 0.2872, 0.1062], ["In", 0.8811, 0.8217, 0.2246], ["In", 0.1129, 0.7907, 0.0424], ["In", 0.0253, 0.3419, 0.1494], ["In", 0.0922, 0.864, 0.704], ["O", 0.6085, 0.1945, 0.4713], ["O", 0.4101, 0.0871, 0.7426], ["O", 0.9563, 0.2612, 0.8011], ["In", 0.8547, 0.4886, 0.3073], ["Si", 0.2923, 0.0788, 0.8118], ["O", 0.604, 0.0129, 0.6924], ["In", 0.109, 0.2827, 0.8895], ["In", 0.4622, 0.4438, 0.0955], ["In", 0.9109, 0.9061, 0.4841], ["O", 0.8035, 0.5781, 0.8964], ["O", 0.885, 0.0879, 0.469], ["In", 0.6573, 0.667, 0.8001], ["O", 0.1579, 0.3703, 0.0327], ["In", 0.0355, 0.2059, 0.423], ["O", 0.8066, 0.65, 0.6687], ["In", 0.606, 0.356, 0.8288], ["O", 0.7315, 0.824, 0.8317], ["O", 0.3066, 0.756, 0.4239], ["In", 0.7578, 0.1895, 0.3797], ["Si", 0.5219, 0.2646, 0.5486], ["O", 0.7988, 0.1992, 0.0972], ["O", 0.2559, 0.6023, 0.8427], ["O", 0.6818, 0.0834, 0.2493], ["O", 0.5803, 0.5143, 0.7543], ["O", 0.7235, 0.022, 0.0167], ["In", 0.333, 0.641, 0.2753], ["O", 0.4755, 0.7507, 0.2073], ["O", 0.4811, 0.9934, 0.103], ["O", 0.3048, 0.8296, 0.0037], ["O", 0.5191, 0.3975, 0.5232], ["O", 0.0597, 0.6207, 0.0553], ["In", 0.2972, 0.7901, 0.8283], ["In", 0.4472, 0.7268, 0.0281], ["In", 0.7141, 0.3538, 0.1089], ["O", 0.3713, 0.9257, 0.5605], ["Si", 0.1587, 0.4307, 0.3547], ["O", 0.3166, 0.963, 0.2917], ["O", 0.4427, 0.494, 0.2678], ["O", 0.2063, 0.3451, 0.2502], ["O", 0.1255, 0.951, 0.1195], ["In", 0.6411, 0.6665, 0.1992], ["O", 0.1489, 0.3469, 0.4646], ["In", 0.2391, 0.2787, 0.6092], ["In", 0.4083, 0.527, 0.7887], ["Si", 0.7633, 0.0727, 0.14], ["O", 0.8894, 0.2968, 0.517], ["O", 0.2693, 0.7438, 0.6567], ["O", 0.0396, 0.6892, 0.6633], ["O", 0.5805, 0.7315, 0.6303], ["O", 0.9474, 0.2234, 0.2696], ["In", 0.1919, 0.5339, 0.9904], ["In", 0.5492, 0.8908, 0.5681], ["O", 0.1162, 0.7912, 0.8633], ["In", 0.9324, 0.1543, 0.6509], ["O", 0.6255, 0.7152, 0.0156], ["In", 0.147, 0.556, 0.7081], ["O", 0.6305, 0.5078, 0.1214], ["O", 0.9009, 0.7112, 0.483], ["O", 0.0974, 0.164, 0.5841], ["O", 0.7819, 0.493, 0.473], ["In", 0.5772, 0.4534, 0.3707], ["O", 0.2265, 0.5424, 0.3753], ["O", 0.3942, 0.2044, 0.5538], ["O", 0.5386, 0.9685, 0.4118], ["In", 0.1771, 0.8586, 0.3289], ["In", 0.7705, 0.9362, 0.7104], ["O", 0.8313, 0.6439, 0.2223], ["O", 0.0111, 0.193, 0.021], ["In", 0.4675, 0.1549, 0.0291], ["O", 0.1992, 0.7414, 0.2031], ["O", 0.877, 0.0019, 0.1752], ["O", 0.7034, 0.8408, 0.2024], ["O", 0.4508, 0.4017, 0.914], ["O", 0.7216, 0.3567, 0.2997], ["In", 0.0294, 0.0869, 0.1687], ["In", 0.8424, 0.176, 0.9227], ["Si", 0.5413, 0.1195, 0.753], ["In", 0.3009, 0.9828, 0.1083], ["In", 0.8856, 0.6074, 0.0463], ["In", 0.8813, 0.438, 0.8242], ["O", 0.0596, 0.4623, 0.8367], ["O", 0.741, 0.875, 0.5408], ["O", 0.9024, 0.7919, 0.0507], ["Si", 0.9261, 0.643, 0.6011], ["In", 0.7362, 0.8498, 0.0037], ["O", 0.2756, 0.4383, 0.6806], ["O", 0.2299, 0.9643, 0.7707], ["In", 0.5487, 0.9233, 0.2472], ["O", 0.9991, 0.8848, 0.3344], ["O", 0.5735, 0.1649, 0.8791], ["O", 0.223, 0.1982, 0.7839], ["O", 0.7549, 0.3371, 0.921], ["O", 0.1537, 0.8798, 0.5241], ["In", 0.3877, 0.0611, 0.4273], ["Si", 0.2805, 0.8205, 0.5417], ["O", 0.7827, 0.3967, 0.6851], ["O", 0.8121, 0.0965, 0.7691], ["O", 0.3673, 0.2103, 0.3392], ["Si", 0.2637, 0.215, 0.2538], ["O", 0.4582, 0.7044, 0.8476], ["O", 0.8785, 0.4386, 0.1229], ["In", 0.709, 0.6834, 0.5176], ["Si", 0.849, 0.4183, 0.5685], ["O", 0.028, 0.4495, 0.3049], ["O", 0.3456, 0.579, 0.0746], ["O", 0.2986, 0.1724, 0.1285], ["O", 0.1536, 0.1355, 0.2966], ["O", 0.6292, 0.6261, 0.3734], ["O", 0.3273, 0.0738, 0.9435]]}, "structure_after_r2scan": {"lattice_angstrom": [[11.478, -0.017, 0.236], [-0.017, 11.904, -0.159], [0.236, -0.159, 11.931]], "sites_fractional": [["O", 0.9488, 0.9427, 0.663], ["O", 0.9615, 0.5031, 0.609], ["O", 0.5704, 0.2426, 0.6832], ["O", 0.5439, 0.2908, 0.095], ["In", 0.8709, 0.8273, 0.2242], ["In", 0.1145, 0.7877, 0.0481], ["In", 0.0286, 0.3409, 0.1608], ["In", 0.0891, 0.8592, 0.718], ["O", 0.6127, 0.1941, 0.4692], ["O", 0.411, 0.0963, 0.7428], ["O", 0.9466, 0.2384, 0.8292], ["In", 0.8414, 0.5016, 0.318], ["Si", 0.2914, 0.0843, 0.8148], ["O", 0.5974, 0.0067, 0.6768], ["In", 0.1047, 0.2669, 0.9125], ["In", 0.4638, 0.4461, 0.0807], ["In", 0.9308, 0.9006, 0.4897], ["O", 0.8203, 0.5723, 0.8968], ["O", 0.8947, 0.082, 0.4795], ["In", 0.678, 0.6619, 0.8238], ["O", 0.1641, 0.3763, 0.036], ["In", 0.0359, 0.2055, 0.4353], ["O", 0.7995, 0.6588, 0.6716], ["In", 0.6127, 0.3745, 0.8076], ["O", 0.732, 0.8294, 0.8352], ["O", 0.3081, 0.7631, 0.4184], ["In", 0.7675, 0.1891, 0.377], ["Si", 0.5259, 0.2647, 0.5507], ["O", 0.8086, 0.2022, 0.0818], ["O", 0.2512, 0.6101, 0.8293], ["O", 0.682, 0.104, 0.243], ["O", 0.5904, 0.5326, 0.7419], ["O", 0.7196, 0.0264, 0.0165], ["In", 0.3241, 0.6372, 0.2753], ["O", 0.4702, 0.7414, 0.2029], ["O", 0.4874, 0.9862, 0.0888], ["O", 0.3045, 0.8313, 0.0037], ["O", 0.5225, 0.3964, 0.5276], ["O", 0.0645, 0.6201, 0.047], ["In", 0.2983, 0.7973, 0.8263], ["In", 0.4455, 0.7249, 0.0231], ["In", 0.7177, 0.3543, 0.1137], ["O", 0.3629, 0.9425, 0.5443], ["Si", 0.1518, 0.4286, 0.3643], ["O", 0.334, 0.9641, 0.2814], ["O", 0.4411, 0.4956, 0.2583], ["O", 0.2022, 0.3408, 0.2585], ["O", 0.129, 0.9442, 0.1378], ["In", 0.6382, 0.6609, 0.1978], ["O", 0.1466, 0.3483, 0.4729], ["In", 0.2389, 0.2814, 0.618], ["In", 0.4127, 0.5409, 0.7754], ["Si", 0.7661, 0.0828, 0.1351], ["O", 0.8904, 0.2938, 0.5316], ["O", 0.2557, 0.7753, 0.6517], ["O", 0.0382, 0.6865, 0.6736], ["O", 0.5525, 0.7312, 0.5933], ["O", 0.9382, 0.2168, 0.2877], ["In", 0.1956, 0.529, 0.9753], ["In", 0.5462, 0.8912, 0.5455], ["O", 0.1146, 0.7988, 0.8736], ["In", 0.934, 0.1459, 0.6582], ["O", 0.6298, 0.7108, 0.007], ["In", 0.1381, 0.5445, 0.7081], ["O", 0.635, 0.5094, 0.1076], ["O", 0.9112, 0.6986, 0.487], ["O", 0.1017, 0.1672, 0.5932], ["O", 0.7825, 0.4885, 0.491], ["In", 0.5619, 0.4448, 0.3677], ["O", 0.221, 0.5407, 0.3811], ["O", 0.3957, 0.2061, 0.5562], ["O", 0.5489, 0.9753, 0.3982], ["In", 0.1802, 0.866, 0.3177], ["In", 0.7623, 0.9263, 0.7017], ["O", 0.8339, 0.6487, 0.2224], ["O", 0.0465, 0.191, 0.0614], ["In", 0.4783, 0.149, 0.0266], ["O", 0.1945, 0.7347, 0.2053], ["O", 0.873, 0.0018, 0.1663], ["O", 0.6914, 0.8388, 0.1961], ["O", 0.4547, 0.4162, 0.8972], ["O", 0.718, 0.3616, 0.3002], ["In", 0.0294, 0.0809, 0.1904], ["In", 0.7838, 0.1664, 0.9063], ["Si", 0.5477, 0.1172, 0.7449], ["In", 0.3015, 0.9881, 0.0998], ["In", 0.8878, 0.6052, 0.0511], ["In", 0.8873, 0.418, 0.84], ["O", 0.0674, 0.4424, 0.8364], ["O", 0.7484, 0.8652, 0.5341], ["O", 0.9014, 0.7905, 0.052], ["Si", 0.9259, 0.6416, 0.6075], ["In", 0.7357, 0.8538, 0.0071], ["O", 0.2824, 0.4433, 0.6721], ["O", 0.2268, 0.9701, 0.7786], ["In", 0.5237, 0.9145, 0.2403], ["O", 0.9931, 0.8898, 0.3266], ["O", 0.5871, 0.1503, 0.8713], ["O", 0.2206, 0.2011, 0.7915], ["O", 0.7379, 0.3396, 0.9221], ["O", 0.141, 0.8879, 0.5039], ["In", 0.3965, 0.0713, 0.4226], ["Si", 0.2713, 0.8362, 0.5305], ["O", 0.7833, 0.3935, 0.7007], ["O", 0.7904, 0.0943, 0.749], ["O", 0.3731, 0.2192, 0.3428], ["Si", 0.2676, 0.2154, 0.2603], ["O", 0.4589, 0.7121, 0.8435], ["O", 0.8835, 0.4392, 0.1253], ["In", 0.7052, 0.6755, 0.519], ["Si", 0.8491, 0.4154, 0.5807], ["O", 0.0182, 0.4444, 0.3179], ["O", 0.3465, 0.578, 0.0641], ["O", 0.3087, 0.1699, 0.137], ["O", 0.1598, 0.1326, 0.3101], ["O", 0.6521, 0.6026, 0.364], ["O", 0.3285, 0.0809, 0.9439]]}, "run_times": ["r²SCAN and HSE06 on the channel's crystal in our DFT code (4 atoms): 11 s on 16 vCPUs (Intel Xeon).", "melt, quench and vibrations of the glass with PET-MAD, 6 runs (117 atoms): 1,659 to 2,165 s each on 4 vCPUs (AMD EPYC).", "r²SCAN relaxation of the glass in our DFT code, 6 runs (117 atoms): 215 to 881 s each on 16 vCPUs (AMD EPYC, Intel Xeon).", "levels of the glass in our DFT code, once with HSE06 and twice with dielectric-dependent PBE0, 6 runs (117 atoms): 331 to 595 s each on 16 vCPUs (AMD EPYC, Intel Xeon).", "melt and quench of the insulator on the channel with PET-MAD, 10 runs (294 atoms): 687 to 1,777 s each on 16 vCPUs (AMD EPYC, Intel Xeon).", "r²SCAN relaxation of the stack in our DFT code, 10 runs (384 atoms): 381 to 871 s each on 16 vCPUs (AMD EPYC, Intel Xeon)."]}